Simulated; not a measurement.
{"formula": "Ge2SeS3", "space_group": "Cm", "property": "effective masses", "method": {"name": "r²SCAN+rVV10 without spin–orbit coupling or phonons, as the bare bands' conductivity masses, averaged over each edge's carriers at 300 K", "program": "The DFT code and BoltzTraP2 26.3.1", "known_error": "In our tests against HSE06 with spin–orbit coupling, r²SCAN's mean masses were 8% off for the electrons of 12 semiconductors and 13% off for the holes of nine, which were mostly too light."}, "notes": ["A carrier's mass is the harmonic mean over directions.", "The distance to the next band is the least at one k-point, among the states within 0.1 eV of the edge.", "Coordinates of k are in the reciprocal axes of the conventional cell.", "The remaining notes are on the crystal's structure and ground state.", "The gap in r²SCAN+rVV10 is typically 20 to 30% too narrow, by our tests."], "structure": {"cell": {"a": 10.683, "b": 5.924, "c": 6.086, "beta": 123.7}, "sites": [["Ge", "4b", 0, 0.2481, 0], ["Se", "2a", 0.367, 0, 0.6423], ["S", "2a", 0.1326, 0, 0.9322], ["S", "2a", 0.6236, 0, 0.3258], ["S", "2a", 0.8732, 0, 0.0812]], "relaxed_in": "r²SCAN+rVV10", "starting_structure": "a calculated one from the Open Quantum Materials Database"}, "values": {"electron_mass_mₑ": 0.61, "electron_masses_by_direction_mₑ": {"at 18° from the normal to the bc plane": 0.5, "at 18° from c": 0.68, "along b": 0.69}, "electron_density_of_states_mass_mₑ": 0.6, "effective_density_of_conduction_states_at_300_K_per_cm3": 1.2e+19, "conduction_bottom_at": "zone-boundary point k = (1, 0, 0)", "distance_to_the_next_conduction_band_eV": 1.82, "hole_mass_mₑ": 2.1, "hole_masses_by_direction_mₑ": {"at 19° from c": 1.5, "along b": 2.0, "at 19° from the normal to the bc plane": 3.7}, "hole_density_of_states_mass_mₑ": 3.4, "effective_density_of_valence_states_at_300_K_per_cm3": 1.6e+20, "valence_top_at": "near k = (0.64, 0, −0.64)", "distance_to_the_next_valence_band_eV": 0.35}, "ground_state": {"method": "r²SCAN+rVV10", "program": "dft", "energy_above_hull_meV_per_atom": 42, "magnetic_order": "none"}, "run_times": {"this_property": ["r²SCAN+rVV10 single point with band energies, 2 runs (6 atoms, 60 k-points): 14 s (bands at 1 k-point) and 22 s (bands at 95 k-points) on 4 vCPUs (AMD EPYC).", "r²SCAN+rVV10 single point with band energies, 4 runs (6 atoms, 60 k-points): from 8 s (bands at 288 k-points) to 20 s (bands at 258 k-points) on 16 vCPUs (AMD EPYC), summing to 59 s.", "BoltzTraP2, band interpolation and Boltzmann transport (6 atoms, 3 bands, 601 irreducible k-points): 4 s on 4 vCPUs (AMD EPYC).", "Together these used 18 vCPU-minutes."]}}